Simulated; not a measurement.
{"formula": "CuFeO2", "space_group": "R-3m", "property": "magnetic ground state among collinear orders", "method": {"name": "r²SCAN+U (U = 2.5 eV on Fe)", "program": "dft", "known_error": "On oxides and halides with a U in our tests, it told rightly whether a magnet has a net moment or is an antiferromagnet in 158 of 184, missed measured ordered moments by 0.3 μB on average, and gave an order to 10 of 11 that really have none."}, "notes": ["The moments are spins alone, and a site's is that within a sphere whose radius is about 0.4 of its atom's shortest bond.", "r²SCAN binds monovalent Cu in oxides too weakly against divalent Cu and the metal, by about 0.1 eV for each Cu atom in our test against measurement. So it makes Cu₂O unstable against CuO and Cu, though the real one is stable.", "In our tests on oxides, the gap in r²SCAN with a U missed measured ones by 0.5 eV on average, and was about as often too wide as too narrow."], "caution": "Some of these results are doubtful; see the notes after them.", "values": {"magnetic_order": "antiferromagnetic", "kind_of_order_is_decided_in_this_method": true, "net_moment_μB_per_formula_unit": 0.0, "site_moments_μB": {"Fe": [3.99, -3.99], "O": [0.26, -0.26, 0.09, -0.09]}, "list_of_orders": [{"order": "the ground state's order (spins opposed in 1/3 of the Fe–Fe pairs at 3.04 Å and 5/6 at 5.99 Å)", "energy_meV_per_magnetic_atom": -8.9}, {"order": "spins opposed in 1/3 of the Fe–Fe pairs at 3.04 Å and 2/3 at 5.99 Å", "energy_meV_per_magnetic_atom": -8.1}, {"order": "spins opposed in 1/3 of the Fe–Fe pairs at 3.04 Å and 1/3 at 5.99 Å", "energy_meV_per_magnetic_atom": -7.3}, {"order": "spins opposed in 1/3 of the Fe–Fe pairs at 3.04 Å and 1/6 at 5.99 Å", "energy_meV_per_magnetic_atom": -6.4}, {"order": "parallel spins", "energy_meV_per_magnetic_atom": 0}]}, "measured": ["The measured magnetic order of its Fe atoms is antiferromagnetic, collinear, with four sublattices, by neutron diffraction, on a single crystal, at low temperature (Petrenko et al., Physical Review B, 2000).", "The measured ordered moment of its Fe atoms is 4.4 μB, by neutron diffraction (quoted by Daou et al., arXiv:1711.07202, 2017).", "A real order can be non-collinear, or repeat over a longer distance than any of the few arrangements that are calculated.", "An ordered moment that is measured by neutrons includes the orbital part, and in an antiferromagnet is lowered by zero-point fluctuations of the spins, while a calculated one is the spin within a sphere.", "Measured: saturation moment per atom 1.25 μB (delafossite, rhombohedral, powder, in a saturating field, 8 K, pulsed-field magnetization)."], "structure": {"cell": {"a": 3.039, "c": 17.134}, "sites": [["Cu", "3a", 0, 0, 0], ["Fe", "3b", 0, 0, 0.5], ["O", "6c", 0, 0, 0.1066]], "relaxed_in": "r²SCAN+U (U = 2.5 eV on Fe)", "starting_structure": "a measured one from the Crystallography Open Database"}, "ground_state": {"method": "r²SCAN+U", "program": "dft", "energy_above_hull_meV_per_atom": 12}, "notes_on_the_results": {"notes": ["By their coarse meshes of k-points, the list's energies can be several meV off.", "Spins are opposed in 1/3 of the Fe–Fe pairs at 3.04 Å.", "This is the lowest state found from 11 collinear starts. The list's distances and energies, per Fe, are from rougher runs with fewer k-points, on the structure relaxed from parallel spins. With the two compared states relaxed and with the full k-points, this state lies 10.0 meV per Fe below parallel spins. The list leaves out further states, from −5.9 up.", "In its magnetic order, a distortion strains the crystal by up to 0.2%, which is averaged out in the structure that is given."]}}